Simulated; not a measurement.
{"formula": "PdSnSe3", "space_group": "C2/m", "property": "large polarons", "method": {"name": "r²SCAN+rVV10, by Fröhlich's model and Feynman's solution of it, from the band masses, the Born charges and the vibrations at Γ, with the response to a field in r²SCAN", "program": "dft", "known_error": "In our tests on six simple semiconductors and halides, the electrons' coupling lay within 20% of the value that follows from measurements in five (listed by Devreese, arXiv:cond-mat/0004497) and was half of it in CuCl (whose measured phonon we took from memory), and holes, edges of d or f bands and compounds of Pb, Bi or Po weren't tested."}, "notes": ["Spin–orbit coupling is left out. Where an edge is made of the levels of Sn or Se, other than s levels, it can change that carrier's mass severalfold, and the other values change with the mass.", "Masses are in electron masses, at the polar phonons' energy from each band edge, and α is the Fröhlich coupling. The model leaves out short-range forces, which can trap a carrier whatever its α.", "Here k is in the reciprocal vectors of the cell that is given."], "caution": "Some of these results are doubtful; see the notes after them.", "values": {"electron_frohlich_coupling": 0.221, "electron_polaron_binding_meV": 4.6, "electron_polaron_mass_m_e": 0.33, "hole_frohlich_coupling": 0.374, "hole_polaron_binding_meV": 8.2, "hole_polaron_mass_m_e": 1.1, "mean_longitudinal_polar_phonon_meV": 22}, "structure": {"cell": {"a": 15.346, "b": 3.754, "c": 9.606, "beta": 107.01}, "sites": [["Pd", "4i", 0.1212, 0, 0.4732], ["Sn", "4i", 0.4132, 0, 0.1876], ["Se", "4i", 0.1328, 0, 0.9952], ["Se", "4i", 0.3135, 0, 0.3605], ["Se", "4i", 0.4131, 0, 0.701]], "relaxed_in": "r²SCAN+rVV10", "starting_structure": "a calculated one from the Alexandria database"}, "ground_state": {"method": "r²SCAN+rVV10", "program": "dft", "energy_above_hull_meV_per_atom": 46, "magnetic_order": "none"}, "notes_on_the_results": {"notes": ["ε∞ is 9.45 and ε₀ is 10.9, and 1/ε∞ − 1/ε₀, as a mean over directions, is 0.0138. The longitudinal polar modes that screen most lie between 10 and 32 meV. One mean stands for them only roughly.", "Electrons, at a point near k = (0, 0.23, 0.5): the conductivity mass is 0.32, and α uses ⟨√m⟩² = 0.35. Summed over the polar modes, α is 0.22, and with a mean phonon of 21 meV the length √(ħ/2mω) is 22.7 Å. The polaron is bound by 4.6 meV, and its mass is 0.33. By direction and band, the masses run from about 0.24 to 0.96 or more, so one mass stands for them only roughly.", "Holes, at the zone-boundary point k = (0, 0, 0.5): the conductivity mass is 1.0, and α uses ⟨√m⟩² = 1.1. Summed over the polar modes, α is 0.37, and with a mean phonon of 22 meV the length √(ħ/2mω) is 12.8 Å. The polaron is bound by 8.2 meV, and its mass is 1.1.", "With so narrow a calculated gap, ε∞ and a light band's mass can be far off, and the polarons' values with them.", "The remaining notes are on the crystal's structure and ground state.", "At its size, the gap in r²SCAN+rVV10 is typically 20 to 40% too narrow, by our tests, and can be under half the real one."]}, "run_times": {"this_property": ["r²SCAN+rVV10 finite-difference Γ-point phonons with their ground state (10 atoms, 96 k-points): 1.9 min on 16 vCPUs (AMD EPYC).", "r²SCAN DFPT permittivity and Born charges with their ground state (10 atoms, 96 k-points, further k-points of its own for the field's response): 87 s on 16 vCPUs (AMD EPYC).", "r²SCAN+rVV10 single point with band energies, 2 runs (10 atoms, 96 k-points): 16 s (bands at 105 k-points) and 20 s (bands at 196 k-points) on 16 vCPUs (AMD EPYC).", "Together these used 64 vCPU-minutes."]}}